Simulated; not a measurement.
{"formula": "Sr2Pt7AlAs3", "space_group": "I-4m2", "property": "orbital make-up of the electronic states", "method": {"name": "r²SCAN, with Löwdin's projections of the states", "program": "our DFT code", "known_error": "In our tests on 61 crystals, our DFT code and VASP agreed within 0.05 eV on a centre and 1 point on a share nine times in ten, but another choice of orbitals often changes a share by 10 to 60% of itself, and typically moves a centre by 0.1 eV, or by 0.3 for an early metal's d and 0.7 for a metal's p."}, "notes": ["Our DFT code projects the states on free atoms' orbitals, made orthogonal by Löwdin's method, and our own script averages over energy, so counts and shares are approximate.", "A shell's centre is the mean energy of the middle 80% of its filled states, over all its element's atoms, and its marks are the means around their 10% and 90% points. Its count includes its share of the bonds, so a formally empty shell has one too.", "Energies are from the Fermi level, and states are counted down to −12 eV, or −17 for Al 3p, As 4s and As 4p. A shell may have gaps between its marks, so its centre is a mean and needn't be a level. Weight in a distant band can pull a mark far out, and the centre too.", "Densities of states are of both spins, and are converged to about 5%, except beside narrow peaks and in dips. Those at the Fermi level are averaged over about 0.1 eV, so beside a steep edge they take in its tail.", "The rest of the states lies in shells that aren't named, such as most elements' outer s, or in no orbital, as between the atoms. Most metals' empty p shells aren't projected on, so their neighbours' counts and shares take in part of that weight.", "The empty d shell of Sr is projected on for the shares, and not for the counts.", "The d shell of Sr is wide enough to take in part of the neighbours' states, so its weight at the Fermi level can be too high.", "These states are calculated without spin–orbit coupling, which would split Pt 5d."], "values": {"filled_shells": {"Pt 5d": {"electrons_per_atom": 9.0, "centre_eV": -3.53, "lower_mark_eV": -5.9, "upper_mark_eV": -1.5}, "Al 3p": {"electrons_per_atom": 2.1, "centre_eV": -4.89, "lower_mark_eV": -7.6, "upper_mark_eV": -1.7}, "As 4s": {"electrons_per_atom": 1.6, "centre_eV": -12.01, "lower_mark_eV": -12.9, "upper_mark_eV": -5.4}, "As 4p": {"electrons_per_atom": 3.8, "centre_eV": -4.29, "lower_mark_eV": -6.7, "upper_mark_eV": -0.7}}, "states_at_the_fermi_level_per_eV_per_atom": 0.33, "mean_states_per_eV_per_atom_in_ranges_from_the_fermi_level": {"−1.5 to 0 eV": 0.49, "−0.3 to 0 eV": 0.44, "0 to 0.3 eV": 0.36, "0 to 1.5 eV": 0.32}, "shares_at_the_fermi_level_percent": {"Pt 5d": 56, "As 4p": 23, "Sr 4d": 7, "As 4s": 2, "Al 3p": 2, "the rest": 10}, "states_at_the_fermi_level_per_eV_per_atom_of_its_element": {"Sr 4d": 0.15, "Pt 5d": 0.35, "Al 3p": 0.082, "As 4s": 0.03, "As 4p": 0.34}}, "structure": {"cell": {"a": 4.152, "c": 28.026}, "sites": [["Sr", "4e", 0, 0, 0.337], ["Pt", "2a", 0, 0, 0], ["Pt", "4e", 0, 0, 0.2037], ["Pt", "4f", 0, 0.5, 0.0639], ["Pt", "4f", 0, 0.5, 0.566], ["Al", "2b", 0, 0, 0.5], ["As", "2c", 0, 0.5, 0.25], ["As", "4e", 0, 0, 0.1166]], "relaxed_in": "r²SCAN", "starting_structure": "a calculated one, made by putting other elements into a structure from the Materials Project or the Crystallography Open Database and relaxing it with the learned potential PET-OMat"}, "ground_state": {"method": "r²SCAN", "program": "our DFT code", "energy_above_hull_meV_per_atom": 27, "magnetic_order": "none"}, "notes_on_the_results": {"notes": ["Within 1.5 eV of the Fermi level the density of states, per eV and atom and averaged over about 0.1 eV, is highest (0.77) at −1.25 eV. Within 1.5 eV of the Fermi level it is lowest (0.28) at +0.60 eV."]}, "run_times": {"this_property": ["Our DFT code, r²SCAN single point with density of states, 2 runs (13 atoms, 9×9×9 k-mesh, 16×16×16 k-mesh for the density of states): 1.8 to 1.9 min each on 16 vCPUs (AMD EPYC).", "Of these, the runs added for the analysis of the shells (methods run: r²SCAN) used 30 vCPU-minutes.", "Of these, the runs added for the analysis of the Fermi level (methods run: r²SCAN) used 28 vCPU-minutes.", "A calculation may also rest on runs that weren't added for it."]}}